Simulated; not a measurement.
{"formula": "K3HoBi2Se6", "space_group": "C2/m", "property": "electric field gradients and quadrupole couplings", "method": {"name": "r²SCAN+rVV10", "program": "our DFT code", "known_error": "In our tests on 74 crystals, 83 quadrupole couplings of various elements lay typically 10% from the measured ones, and within 25% four times in five, though small ones can be far off."}, "notes": ["The gradients are for atoms at rest. Vzz is the tensor's principal value of largest size. A coupling is the size of eQVzz/h, for the isotope's tabulated quadrupole moment Q (Stone, IAEA, INDC(NDS)-0833, 2021, and for Bi arXiv:2503.19488). A site's number counts its element's sites in the structure's order. The gradients are calculated with harder PAW data than usual, which can change the gradients at elements other than Bi by about a tenth.", "Spin–orbit coupling is left out, which can move the gradients at and beside Bi. In our tests it moved some heavy elements' by next to nothing, and Bi's in Bi₂Se₃ by over half.", "Any hyperfine field from the 4f moments of Ho is left out.", "The remaining notes are on the crystal's structure and ground state.", "Ho is calculated as trivalent, with its 4f electrons held in the core, so their moment and levels are left out. Its PAW file is pslibrary's, regenerated with an added f projector that was set by agreement with VASP.", "Without spin–orbit coupling, the gap in r²SCAN+rVV10 of a compound of Pb, Bi or Po can be far wider than the real one, as it is in PbTe and Bi₂Te₃.", "With spin–orbit coupling a gap in r²SCAN+rVV10 is usually too narrow, so it needn't be nearer the real one than the gap without.", "The ground state's values with spin–orbit coupling are our DFT code's without it, plus the changes that VASP finds in r²SCAN, since our DFT code can't add it with our PAW files that hold 4f electrons in the core."], "caution": "The crystal's structure or ground state is in some doubt; see the notes after the results.", "structure": {"cell": {"a": 7.331, "b": 12.695, "c": 7.957, "beta": 107.88}, "sites": [["K", "2a", 0, 0, 0], ["K", "4g", 0, 0.3298, 0], ["Ho", "2d", 0, 0.5, 0.5], ["Bi", "4h", 0, 0.1662, 0.5], ["Se", "4i", 0.2462, 0, 0.7129], ["Se", "8j", 0.2329, 0.3375, 0.7116]], "relaxed_in": "r²SCAN+rVV10", "starting_structure": "a calculated one from the Alexandria database"}, "values": {"sites": {"K1": {"Vzz_1e21_V_per_m2": -1.25, "asymmetry": 0.1, "isotope": "39K", "quadrupole_coupling_size_MHz": 1.83, "highest_NQR_line_MHz": 0.915}, "K2": {"Vzz_1e21_V_per_m2": -1.25, "asymmetry": 0.05, "isotope": "39K", "quadrupole_coupling_size_MHz": 1.83, "highest_NQR_line_MHz": 0.914}, "Ho": {"Vzz_1e21_V_per_m2": null}, "Bi": {"Vzz_1e21_V_per_m2": -2.28, "asymmetry": 0.01, "Vzz_axis": "at 56° to its shortest bond (to Se)", "isotope": "209Bi", "quadrupole_coupling_size_MHz": 23.3, "highest_NQR_line_MHz": 3.88}, "Se1": {"Vzz_1e21_V_per_m2": -12.8, "asymmetry": 0.02}, "Se2": {"Vzz_1e21_V_per_m2": -12.6, "asymmetry": 0.06}}}, "ground_state": {"method": "r²SCAN+rVV10", "program": "our DFT code", "energy_above_hull_meV_per_atom": 0, "magnetic_order_without_4f_moments": "none"}, "notes_on_the_results": {"notes": ["In 10²¹ V/m², Vzz comes out as +2.83 (asymmetry 0.14) at Ho. That isn't given as a value, since the 4f electrons are frozen as a round shell, which leaves out their own gradient.", "By Löwdin's projections, Bi's p orbital along the axis of Vzz holds 0.76 electrons, and the two across it 0.74 each on average. These counts move charge from anions to cations, so they compare only between sites with like neighbours, and to about 0.03 electron. In our tests an imbalance of under 0.2 electron followed the gradient poorly.", "The remaining notes are on the crystal's structure and ground state.", "The ground state's band edges weren't searched for again with spin–orbit coupling, so its gap with that may be too wide."]}, "run_times": {"this_property": ["Our DFT code, r²SCAN+rVV10 single point with electric field gradients (12 atoms, 5×5×5 k-mesh, 800 eV cutoff): 31 s on 16 vCPUs (Intel Xeon).", "Our DFT code, r²SCAN+rVV10 single point (12 atoms, 5×5×5 k-mesh): 21 s on 16 vCPUs (Intel Xeon).", "Together these used 14 vCPU-minutes."]}}